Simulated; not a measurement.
{"series": "Guests in place of Si at the (011) twin boundary of TiSi2 (C54)", "what_changes": "the guest", "about": "These values are gathered from the members' own records, and the series may have further members that aren't given here. A pair of members is compared in the methods that have both. The methods disagree on it if two put it in opposite orders, each by more than any stated margin, and it's otherwise too close to tell if one is within that margin. Signs are counted likewise. A percentage is null where the mean size is within the margin. Agreement between methods doesn't show that they're right.", "quantities": [{"quantity": "segregation energy, in eV: the guest's lowest form at the boundary less its lowest in the bulk, so negative where it's bound", "methods_and_checks": [{"for": ["B in place of Si", "C in place of Si", "Mg in place of Si", "Al in place of Si", "P in place of Si", "S in place of Si", "Cl in place of Si", "Ti in place of Si", "Ni in place of Si", "Zn in place of Si", "As in place of Si", "Mo in place of Si", "Ru in place of Si", "Ag in place of Si", "Sn in place of Si", "Sb in place of Si", "Ta in place of Si", "W in place of Si"], "about": "r²SCAN relaxations, from a learned potential's search, with the other methods as single points on those structures, scaled to their own lattices. They're at 0 K, with one guest in a small periodic cell. A guest is kept to its named sort of site, in the bulk too, though it may prefer another. In our tests on 6 cases in conducting compounds, twice the area moved the lowest segregation energy by 0.03 eV on average (3% of the mean size, and at most 0.05 eV), and the change in the work of separation by 0.02 eV on average (2% of the mean size, and at most 0.03 eV). Harder searches on other potentials found a form over 0.05 eV lower, in the bulk or at the boundary, in 1 of 20 random cases, and on the faces in 1 of 20. The wider cells were of NiAl, RuAl and TiN, the searches were in those, ZrN and TaN, and neither had a silicide or an antisite. Too few measurements could be compared to pass or fail our segregation energies in conducting compounds. Against the only one, a loosely measured free energy in NiAl, r²SCAN bound the guest too strongly, by 438% of the measured size."}, {"for": ["Mn in place of Si", "Co in place of Si"], "about": "r²SCAN relaxations, from a learned potential's search, with the other methods as single points on those structures, scaled to their own lattices. They're at 0 K, with one guest in a small periodic cell. A guest is kept to its named sort of site, in the bulk too, though it may prefer another. In our tests on 6 cases in conducting compounds, twice the area moved the lowest segregation energy by 0.03 eV on average (3% of the mean size, and at most 0.05 eV), and the change in the work of separation by 0.02 eV on average (2% of the mean size, and at most 0.03 eV). Harder searches on other potentials found a form over 0.05 eV lower, in the bulk or at the boundary, in 1 of 20 random cases, and on the faces in 1 of 20. The wider cells were of NiAl, RuAl and TiN, the searches were in those, ZrN and TaN, and neither had a silicide or an antisite. Too few measurements could be compared to pass or fail our segregation energies in conducting compounds. Against the only one, a loosely measured free energy in NiAl, r²SCAN bound the guest too strongly, by 438% of the measured size."}], "members": [{"member": "B in place of Si", "PBEsol": -0.54}, {"member": "C in place of Si", "r²SCAN": -0.54, "PBEsol": -0.78, "RPBE": -0.6}, {"member": "Mg in place of Si", "r²SCAN": 0.02, "PBEsol": -0.01, "RPBE": 0.01}, {"member": "Al in place of Si", "r²SCAN": 0.01, "PBEsol": 0.0, "RPBE": 0.0}, {"member": "P in place of Si", "r²SCAN": 0.03, "PBEsol": 0.04, "RPBE": 0.03}, {"member": "S in place of Si", "r²SCAN": 0.05, "PBEsol": 0.07, "RPBE": 0.04}, {"member": "Cl in place of Si", "r²SCAN": -0.11, "PBEsol": -0.04, "RPBE": -0.1}, {"member": "Ti in place of Si", "r²SCAN": -0.08, "PBEsol": -0.12, "RPBE": -0.12}, {"member": "Mn in place of Si", "r²SCAN": -0.31, "PBEsol": -0.54}, {"member": "Co in place of Si", "r²SCAN": -0.53, "PBEsol": -0.62}, {"member": "Ni in place of Si", "PBEsol": -0.53, "RPBE": -0.49}, {"member": "Zn in place of Si", "r²SCAN": -0.19, "PBEsol": -0.2, "RPBE": -0.16}, {"member": "As in place of Si", "r²SCAN": -0.01, "PBEsol": -0.01, "RPBE": -0.02}, {"member": "Mo in place of Si", "r²SCAN": -0.36, "PBEsol": -0.36, "RPBE": -0.37}, {"member": "Ru in place of Si", "r²SCAN": -0.61, "RPBE": -0.57}, {"member": "Ag in place of Si", "r²SCAN": -0.37, "PBEsol": -0.36, "RPBE": -0.33}, {"member": "Sn in place of Si", "r²SCAN": -0.11, "PBEsol": -0.12, "RPBE": -0.11}, {"member": "Sb in place of Si", "r²SCAN": -0.13, "PBEsol": -0.14, "RPBE": -0.13}, {"member": "Ta in place of Si", "r²SCAN": -0.11, "PBEsol": -0.12, "RPBE": -0.13}, {"member": "W in place of Si", "r²SCAN": -0.32, "PBEsol": -0.31, "RPBE": -0.32}]}, {"quantity": "change in the ideal work of separation, in eV for each guest, when the boundary is parted into two free faces, with the guest in its lowest form on or just under either face", "methods_and_checks": [{"for": ["B in place of Si", "C in place of Si", "Mg in place of Si", "Al in place of Si", "P in place of Si", "S in place of Si", "Cl in place of Si", "Ti in place of Si", "Ni in place of Si", "Zn in place of Si", "As in place of Si", "Mo in place of Si", "Ru in place of Si", "Ag in place of Si", "Sn in place of Si", "Sb in place of Si", "Ta in place of Si", "W in place of Si"], "about": "r²SCAN relaxations, from a learned potential's search, with the other methods as single points on those structures, scaled to their own lattices. They're at 0 K, with one guest in a small periodic cell. A guest is kept to its named sort of site, in the bulk too, though it may prefer another. In our tests on 6 cases in conducting compounds, twice the area moved the lowest segregation energy by 0.03 eV on average (3% of the mean size, and at most 0.05 eV), and the change in the work of separation by 0.02 eV on average (2% of the mean size, and at most 0.03 eV). Harder searches on other potentials found a form over 0.05 eV lower, in the bulk or at the boundary, in 1 of 20 random cases, and on the faces in 1 of 20. The wider cells were of NiAl, RuAl and TiN, the searches were in those, ZrN and TaN, and neither had a silicide or an antisite. Too few measurements could be compared to pass or fail our changes to cohesion in conducting compounds. r²SCAN had the right sign for 0 of 2 guests that mechanical tests find to strengthen NiAl's boundaries, or for 2 of 2 with the guest left where the cut finds it. No other compound was checked."}, {"for": ["Mn in place of Si", "Co in place of Si"], "about": "r²SCAN relaxations, from a learned potential's search, with the other methods as single points on those structures, scaled to their own lattices. They're at 0 K, with one guest in a small periodic cell. A guest is kept to its named sort of site, in the bulk too, though it may prefer another. In our tests on 6 cases in conducting compounds, twice the area moved the lowest segregation energy by 0.03 eV on average (3% of the mean size, and at most 0.05 eV), and the change in the work of separation by 0.02 eV on average (2% of the mean size, and at most 0.03 eV). Harder searches on other potentials found a form over 0.05 eV lower, in the bulk or at the boundary, in 1 of 20 random cases, and on the faces in 1 of 20. The wider cells were of NiAl, RuAl and TiN, the searches were in those, ZrN and TaN, and neither had a silicide or an antisite. Too few measurements could be compared to pass or fail our changes to cohesion in conducting compounds. r²SCAN had the right sign for 0 of 2 guests that mechanical tests find to strengthen NiAl's boundaries, or for 2 of 2 with the guest left where the cut finds it. No other compound was checked."}], "members": [{"member": "B in place of Si", "note": "Relaxed again without the guest, the host of the lowest form on the faces ends in another form, 0.16 eV below the clean parted cell in r²SCAN. The guest's energies there count from that host. If it takes that form only once the guest has gone, they're too high by as much.", "r²SCAN": -1.21, "PBEsol": -1.08, "RPBE": -1.09}, {"member": "C in place of Si", "note": "Relaxed again without the guest, the host of the lowest form on the faces ends in another form, 0.29 eV below the clean parted cell in r²SCAN. The guest's energies there count from that host. If it takes that form only once the guest has gone, they're too high by as much.", "r²SCAN": -2.0, "PBEsol": -1.99, "RPBE": -1.87}, {"member": "Mg in place of Si", "note": "Relaxed again without the guest, the host of the lowest form on the faces ends in another form, 0.22 eV below the clean parted cell in r²SCAN. The guest's energies there count from that host. If it takes that form only once the guest has gone, they're too high by as much.", "r²SCAN": -1.49, "PBEsol": -1.58, "RPBE": -1.35}, {"member": "Al in place of Si", "note": "Relaxed again without the guest, the host of the lowest form on the faces ends in another form, 0.14 eV below the clean parted cell in r²SCAN. The guest's energies there count from that host. If it takes that form only once the guest has gone, they're too high by as much.", "r²SCAN": -0.27, "PBEsol": -0.37, "RPBE": -0.24}, {"member": "P in place of Si", "r²SCAN": -0.78, "PBEsol": -0.86, "RPBE": -0.81}, {"member": "S in place of Si", "r²SCAN": -2.0, "PBEsol": -1.7, "RPBE": -1.97}, {"member": "Cl in place of Si", "r²SCAN": -3.96, "PBEsol": -3.83, "RPBE": -3.97}, {"member": "Ti in place of Si", "note": "Relaxed again without the guest, the host of the lowest form on the faces ends in another form, 0.21 eV below the clean parted cell in r²SCAN. The guest's energies there count from that host. If it takes that form only once the guest has gone, they're too high by as much.", "r²SCAN": -0.9, "PBEsol": -0.91, "RPBE": -0.77}, {"member": "Mn in place of Si", "note": "Relaxed again without the guest, the host of the lowest form on the faces ends in another form, 0.17 eV below the clean parted cell in r²SCAN. The guest's energies there count from that host. If it takes that form only once the guest has gone, they're too high by as much.", "r²SCAN": -0.97, "PBEsol": -0.59, "RPBE": -0.7}, {"member": "Co in place of Si", "note": "A form that counts on the faces moves three or more of the host's atoms by over 0.6 Å in this narrow cell, so its energy may depend on the coverage. Relaxed again without the guest, the host of the form that the cut leaves ends in another form, 0.19 eV below the clean parted cell in r²SCAN. The guest's energies there count from that host. If it takes that form only once the guest has gone, they're too high by as much.", "r²SCAN": -1.11, "PBEsol": -1.29, "RPBE": -1.04}, {"member": "Ni in place of Si", "note": "Relaxed again without the guest, the host of the lowest form on the faces ends in another form, 0.25 eV below the clean parted cell in r²SCAN. The guest's energies there count from that host. If it takes that form only once the guest has gone, they're too high by as much.", "PBEsol": -0.68, "RPBE": -0.61}, {"member": "Zn in place of Si", "note": "Relaxed again without the guest, the host of the lowest form on the faces ends in another form, 0.14 eV below the clean parted cell in r²SCAN. The guest's energies there count from that host. If it takes that form only once the guest has gone, they're too high by as much.", "r²SCAN": -0.92, "PBEsol": -1.01, "RPBE": -1.02}, {"member": "As in place of Si", "r²SCAN": -1.04, "PBEsol": -1.15, "RPBE": -1.06}, {"member": "Mo in place of Si", "note": "Relaxed again without the guest, the host of the lowest form on the faces ends in another form, 0.18 eV below the clean parted cell in r²SCAN. The guest's energies there count from that host. If it takes that form only once the guest has gone, they're too high by as much."}, {"member": "Ru in place of Si", "note": "Relaxed again without the guest, the host of the lowest form on the faces ends in another form, 0.19 eV below the clean parted cell in r²SCAN. The guest's energies there count from that host. If it takes that form only once the guest has gone, they're too high by as much.", "r²SCAN": -1.0, "PBEsol": -0.93, "RPBE": -0.92}, {"member": "Ag in place of Si", "note": "Relaxed again without the guest, the host of the lowest form on the faces ends in another form, 0.25 eV below the clean parted cell in r²SCAN. The guest's energies there count from that host. If it takes that form only once the guest has gone, they're too high by as much.", "r²SCAN": -1.77, "PBEsol": -1.78, "RPBE": -1.76}, {"member": "Sn in place of Si", "r²SCAN": -1.62, "PBEsol": -1.69, "RPBE": -1.64}, {"member": "Sb in place of Si", "r²SCAN": -1.78, "PBEsol": -1.89, "RPBE": -1.76}, {"member": "Ta in place of Si", "note": "Relaxed again without the guest, the host of the lowest form on the faces ends in another form, 0.31 eV below the clean parted cell in r²SCAN. The guest's energies there count from that host. If it takes that form only once the guest has gone, they're too high by as much."}, {"member": "W in place of Si", "r²SCAN": -0.61, "PBEsol": -0.81, "RPBE": -0.59}]}]}